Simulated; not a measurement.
{"formula": "Fr2Ga2As2O", "space_group": "C2/m", "property": "relaxed structure and formation energy", "method": {"name": "r²SCAN+rVV10", "program": "dft", "known_error": "On compounds with a large volume per atom in our tests, it missed measured formation enthalpies by 0.06 eV per atom and volumes by 1.7% on average."}, "notes": ["A learned potential took the relaxation's first steps, and DFT finished it. No distortion of lower symmetry was looked for, except any that an order of spins or orbitals brings, so the crystal may be unstable against one.", "The values with spin–orbit coupling rest on a further run, with no atom moved. All the others leave it out.", "The hull is built from a list of measured and predicted phases of these elements, in the same method. Most of those were relaxed by a learned potential and then loosely by DFT, which in a few left the potential's cell as it was.", "Our list of phases has no other structure of this formula, so none was compared.", "Nearly all the compounds of Fr from which the hull is built are copies of like elements' compounds, so a missing competing phase is likelier than usual.", "Francium has no stable isotope, so this crystal is radioactive.", "The gap in r²SCAN+rVV10 is typically 20 to 30% too narrow, by our tests."], "values": {"formation_energy_eV_per_atom": -0.966, "energy_above_hull_meV_per_atom": 0, "band_gap_eV": 1.19, "gap_is_direct": false, "least_direct_gap_eV": 1.26, "density_g_per_cm3": 6.62, "volume_Å3_per_atom": 26.92, "magnetic_order": "none", "formation_energy_with_spin_orbit_eV_per_atom": -0.97, "band_gap_with_spin_orbit_eV": 1.13, "least_direct_gap_with_spin_orbit_eV": 1.18, "dimensions_of_bonding": 3, "is_polar": false, "nearest_neighbours_Å": {"Ga–O": 1.87, "Ga–As": 2.52, "Fr–O": 3.29}, "neighbours": {"Fr": "2 O at 3.29 Å, 5 As (1 at 3.47, 2 at 3.62 and 2 at 3.97 Å) and 4 Ga (2 at 3.71 and 2 at 3.87 Å) [1 more As at 4.51 Å]", "Ga": "1 O at 1.87 Å and 3 As (2 at 2.52 and 1 at 2.55 Å) [GaOAs₃ tetrahedron, angles 98 to 119°]", "As": "3 Ga (2 at 2.52 and 1 at 2.55 Å) and 5 Fr (1 at 3.47, 2 at 3.62 and 2 at 3.97 Å)", "O": "2 Ga at 1.87 Å (180° apart) and 4 Fr at 3.29 Å"}, "shortest_distances_of_other_pairs_Å": {"Ga–Ga": 3.32, "Fr–Fr": 4.0}, "lowest_mixture_of_other_formulas": [{"formula": "Fr3GaAs2", "space_group": "P2_1/c", "share_of_atoms": 0.429, "formation_energy_eV_per_atom": -0.592, "structure_is_by_analogy": true}, {"formula": "GaAs", "space_group": "F-43m", "share_of_atoms": 0.286, "formation_energy_eV_per_atom": -0.441, "structure_is_from": "the Materials Project"}, {"formula": "FrGaO2", "space_group": "Pbca", "share_of_atoms": 0.286, "formation_energy_eV_per_atom": -1.987, "structure_is_by_analogy": true}], "energy_above_that_mixture_meV_per_atom": -19}, "structure": {"cell": {"a": 12.348, "b": 4.112, "c": 8.678, "beta": 121.21}, "sites": [["Fr", "4i", 0.4325, 0, 0.6654], ["Ga", "4i", 0.167, 0, 0.0504], ["As", "4i", 0.207, 0, 0.7898], ["O", "2a", 0, 0, 0]], "relaxed_in": "r²SCAN+rVV10", "before_relaxation": {"source": "a guess, made by putting other elements into another crystal's structure, with its cell estimated from like compounds, by learned potentials and a fit to DFT's volumes", "space_group": "C2/m", "cell": {"a": 12.445, "b": 4.193, "c": 8.697, "beta": 120.09}, "sites": [["Fr", "4i", 0.4389, 0, 0.6738], ["Ga", "4i", 0.1672, 0, 0.052], ["As", "4i", 0.2089, 0, 0.7893], ["O", "2a", 0, 0, 0]]}}, "notes_on_the_results": {"notes": ["Through its 3 As and 1 O, Ga shares edges with 2 Ga, and corners with 3 Ga (Ga–O/As–Ga 110 to 180°). That count leaves out Fr.", "The strongest bonds, judged by their lengths, form a three-dimensional network, which would be layers without the Fr–As bonds of 3.97 Å or more.", "The formation energy is relative to bcc Fr (a calculated form, as the solid has never been made), α-Ga, grey As and O₂ molecules.", "The relaxed crystal is itself among the listed phases, one built by analogy with a form of Cs₂Ga₂As₂O.", "No moments survive from a start with parallel spins.", "The band gap is indirect, from a point near k = (0.62, 0.06, −0.43) to a point near k = (0.93, 0, −0.31). At their nearest, the two edges' k-points lie 0.26 Å⁻¹ apart. The least direct gap lies at the zone-boundary point k = (1, 0, −0.5). Here k is in the reciprocal axes of the conventional cell."]}, "run_times": {"relaxation_and_ground_state": ["The learned potential PET-MAD, first guess at the structure, which DFT may not use (7 atoms): 15 s on 4 vCPUs (Intel Xeon).", "r²SCAN+rVV10 single point, 3 runs (7 atoms): from 11 s (36 k-points) to 61 s (200 k-points) on 4 vCPUs, summing to 1.7 min.", "r²SCAN+rVV10 relaxation (7 atoms, 108 k-points, 8 steps): 61 s on 16 vCPUs (Intel Xeon).", "r²SCAN+rVV10 single point with band energies (7 atoms, 60 k-points, bands at 110 k-points): 14 s on 16 vCPUs (Intel Xeon).", "r²SCAN+rVV10 single point with band energies, 2 runs (7 atoms, 60 k-points): 13 s (bands at 17 k-points) and 50 s (bands at 52 k-points) on 4 vCPUs.", "r²SCAN+rVV10+SOC single point with band energies (7 atoms, 36 k-points, bands at 10 k-points): 26 s on 16 vCPUs (Intel Xeon).", "Together these used 39 vCPU-minutes."]}}